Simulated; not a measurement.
{"formula": "Y4Au3Ga", "space_group": "Pmm2", "property": "Bader charges", "method": {"name": "r²SCAN, with Bader's analysis of the density", "program": "our DFT code", "known_error": "In our tests on over 100 crystals, our DFT code's and VASP's mean charges of an element differed by 0.01 e in the median, and by about 0.3 e at most, in perchlorates, where our DFT code's match a calculation with all the electrons."}, "notes": ["Sites are numbered by element in the order of the structure's list, and are given only where an element's atoms differ by 0.05 e or more.", "A Bader charge is not an oxidation state: in a salt it's usually smaller, and in an alloy it also counts how the atoms share the space.", "Our own script averages the atoms' charges, and gives any maximum of the density on a bond between two like atoms of a non-metal or metalloid to those atoms.", "Electrons between the atoms, as in an electride, count as an atom's unless the density has a maximum there.", "The values leave out spin–orbit coupling."], "values": {"mean_charges_e": {"Y": 1.71, "Au": -1.81, "Ga": -1.38}, "charges_of_unlike_sites_e": {"Y1": 1.64, "Y2": 1.73, "Y3": 1.74, "Y4": 1.72, "Au1": -1.77, "Au2": -1.78, "Au3": -1.88}, "mean_basin_volumes_Å3": {"Y": 16.5, "Au": 32.0, "Ga": 28.7}}, "structure": {"cell": {"a": 3.764, "b": 4.566, "c": 11.086}, "sites": [["Y", "1a", 0, 0, 0], ["Y", "1b", 0, 0.5, 0.2837], ["Y", "1c", 0.5, 0, 0.5014], ["Y", "1d", 0.5, 0.5, 0.7792], ["Au", "1a", 0, 0, 0.728], ["Au", "1b", 0, 0.5, 0.5542], ["Au", "1c", 0.5, 0, 0.2211], ["Ga", "1d", 0.5, 0.5, 0.0597]], "relaxed_in": "r²SCAN", "starting_structure": "a calculated one from the Alexandria database"}, "ground_state": {"method": "r²SCAN", "program": "our DFT code", "energy_above_hull_meV_per_atom": 26, "magnetic_order": "none"}, "run_times": {"this_property": ["Our DFT code, r²SCAN single point with Bader charges (8 atoms, 480 k-points): 49 s on 4 vCPUs (AMD EPYC)."]}}